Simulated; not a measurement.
{"formula": "TiMnAs2", "space_group": "P-3m1", "property": "phonon-limited electrical resistivity", "method": {"name": "Harmonic phonons and their coupling to each spin's electrons by linear response in PBEsol, without spin–orbit coupling, and then the Boltzmann equation with the spins held in the ground state's order, whose result our own script scales to the converged plasma energies", "program": "dft", "known_error": "It leaves out magnons and disorder of the spins, and in our tests it gave 0.24 to 0.79 times the measured resistivities of seven magnets that are ordered at 300 K, and Fe's current a polarisation of 21%, against 77% measured in a film (arXiv:2412.20531)."}, "notes": ["The mesh of phonons stands for a supercell 14 Å wide.", "The resistivity that is given without an axis is the inverse of the conductivity's mean over directions, any mean free path is a mean too, and each plasma energy a root mean square.", "Magnons and disorder of the spins are left out. They add to the resistivity and mix the two spins' currents, the more so the nearer the ordering temperature is, which isn't calculated here.", "A magnet's phonons are interpolated plainly, with no correction from the mesh for the Fermi surface, which can put λ a fifth or more off.", "These numbers are for spins that are held in order, which can itself make directions differ. If the real crystal orders only below 300 K, or not at all, then at 300 K its current isn't polarised, and any disordered moments may scatter more than the phonons do.", "It's in PBEsol since we don't run r²SCAN's linear response on magnets.", "The remaining notes are on the crystal's structure and ground state.", "r²SCAN can give a metal moments that are too large, or that the real one lacks, and can choose the wrong order."], "caution": "Some of these results are doubtful; see the notes after them.", "values": {"resistivity_300K_microohm_cm": 33, "resistivity_by_axis_300K_microohm_cm": {"a": 41, "c": 24}, "current_weighted_mean_free_path_300K_nm": 4.4, "currents_spin_polarisation_towards_the_majority_percent": 30, "largest_size_of_that_polarisation_along_any_direction_percent": 40, "carriers_by_spin": {"majority": {"plasma_energy_eV": 3.0, "states_at_fermi_level_per_eV_per_atom": 0.29, "electron_phonon_coupling_lambda": 0.38, "transport_electron_phonon_coupling": 0.43}, "minority": {"plasma_energy_eV": 2.2, "states_at_fermi_level_per_eV_per_atom": 0.45, "electron_phonon_coupling_lambda": 0.4, "transport_electron_phonon_coupling": 0.44}}}, "structure": {"cell": {"a": 3.65, "c": 6.046}, "sites": [["Ti", "1a", 0, 0, 0], ["Mn", "1b", 0, 0, 0.5], ["As", "2d", "1/3", "2/3", 0.2536]], "relaxed_in": "r²SCAN", "starting_structure": "a calculated one, made by putting other elements into a structure from the Materials Project or the Crystallography Open Database and relaxing it with the learned potential PET-OMat"}, "ground_state": {"method": "r²SCAN", "program": "dft", "energy_above_hull_meV_per_atom": 0, "magnetic_order": "ferromagnetic"}, "notes_on_the_results": {"notes": ["The values aren't for the structure given, but for the one to which it relaxes again in PBEsol, where its volume is 9.0% smaller. The moments within its atoms' spheres are 34% below the ground state's, and its net moment is 2.87 μB per formula unit, against the ground state's 4.21.", "The current is shared between the spins by Ziman's formula, as if only phonons scattered, and no collision flipped a spin. Its polarisation is then +30% in the mean over directions, and runs from +19% to +40% with the direction.", "Any mean free path isn't scaled to the converged plasma energies, and its convergence wasn't checked. With an eighth of the points on the mesh for the Fermi surface, the resistivity differs by up to 2%. For any spin that carries much of the current, the full mesh's density of states is within 3% of the converged one. The phonons' own mesh wasn't refined. At q = (0, 0, 0.5) and q = (0.5, 0, 0.5) in the reciprocal axes of the cell that is given, where a distortion would double the primitive cell, the phonons are merely interpolated, so an instability there could be missed.", "In PBEsol the crystal relaxed again to a volume 9% smaller than the ground state's. So a difference from a value for the structure given may be partly the structure's."]}, "run_times": {"this_property": ["PBEsol single point (4 atoms, 196 k-points, spin-polarised): 5 s on 4 vCPUs (Intel Xeon).", "PBEsol relaxation (4 atoms, 600 k-points, spin-polarised, 7 steps): 17 s on 4 vCPUs (Intel Xeon).", "PBEsol relaxation (4 atoms, 3,600 k-points, spin-polarised, 5 steps): 20 s on 16 vCPUs (Intel Xeon).", "PBEsol DFPT electron–phonon coupling with its ground state and Boltzmann resistivity (4 atoms, 288 k-points, 36-point q-mesh, 7,776-point fine k- and q-mesh, spin-polarised): 6.0 min on 60 vCPUs (Intel Xeon).", "Together these used 6.1 vCPU-hours."]}}